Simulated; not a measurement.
{"formula": "AlN", "space_group": "Fm-3m", "property": "point defect", "of": {"defect": "Si on Al's site"}, "method": {"name": "HSE06 supercell at one k-point, with the atoms held where r²SCAN left them after a search in PBEsol, and corrected for its size", "program": "VASP 6.6.1, with our DFT code for the band gap and the permittivities, and pydefect 0.10.1 for the correction", "known_error": "Twenty donors' levels were 0.13 eV from measured ones on average, but the eight deeper than 0.1 eV were 0.3 off and the worst 1.2."}, "notes": ["Charges from +1 to −1 were calculated, in a supercell of 78 atoms whose images lie 9.5 Å apart. There, at one mean-value k-point, away from Γ, VASP relaxed ten defect structures with PBEsol, and then, with r²SCAN, the best at each charge that the defect held. A relaxation stops, often at its first step in the second functional, once it is predicted to gain under 4 meV more in the first or 8 meV in the second, and that gain is counted. One that runs out of steps may have up to 50 meV left. The size correction (after Kumagai and Oba) uses a static permittivity of 17.9.", "Only the nearest neighbours are listed, so longer bonds may be left out.", "The remaining notes are on the crystal's structure and ground state.", "A real form can lie above another if it is made at high pressure or temperature. DFT can also misrank two forms, as r²SCAN puts rutile above anatase, and hcp Co above bcc.", "The gap in r²SCAN is typically 20 to 30% too narrow, by our tests."], "caution": "Some of these results are doubtful; see the notes after them.", "structure": {"cell": {"a": 4.038}, "sites": [["Al", "4a", 0, 0, 0], ["N", "4b", 0.5, 0.5, 0.5]], "relaxed_in": "r²SCAN", "starting_structure": "a calculated one from the Materials Project"}, "values": {"host_band_gap_eV": 6.06, "stable_charges": [1, -1], "transition_levels": [{"charges": "+1/-1", "above_valence_band_eV": 5.19, "below_conduction_band_eV": 0.87}]}, "ground_state": {"method": "r²SCAN", "program": "our DFT code", "energy_above_hull_meV_per_atom": 169, "magnetic_order": "none"}, "notes_on_the_results": {"notes": ["VASP then ran HSE06 on three of the defect's structures and on the perfect cell, with the atoms held. Those are the states that were stable in r²SCAN or might become so, and the hybrid hasn't tested any other charge. The valence-band top is the perfect cell's highest level, moved by r²SCAN's step from its k-point to the true top, and the gap of 6.1 eV is HSE06's by our DFT code.", "As the Fermi level rises through the gap, the defect's charge goes from +1 to −1. (+1/−1) lies 5.19 eV above the valence-band top and 0.87 eV below the conduction-band bottom. It takes more than one electron at once (negative U), and there the charge 0 lies 0.19 eV higher.", "Counting from the valence-band top, the study from r²SCAN's energies, in the same gap, has (+1/0) at 4.78 eV; (0/−1) unsettled at 5.94 eV. That study's energy at a charge of 0 isn't plain r²SCAN's, whose self-interaction tends to spread a carrier. The trapped electron's energy is taken from its orbital, as calculated in the same structure without that carrier. Not all of that study's levels are settled.", "At a charge of +1, it has 6 N at 1.94 Å, where Al had 6 N at 2.02 Å. At a charge of −1, it has 6 N at 2.11 to 2.20 Å, where Al had 6 N at 2.02 Å.", "With self-interaction taken out, the study in r²SCAN traps an electron 1.28 eV from the conduction-band bottom, at a charge of 0. Methods can differ by half an eV or more on such a carrier, even on one structure.", "HSE06 often makes so wide a gap too narrow, by a few tenths of an eV or, in the widest, by over 2 eV, so levels may lie further from one edge or both than is given, and one just inside the true gap may be missed.", "The remaining notes are on the crystal's structure and ground state.", "The crystal lies 169 meV per atom above another structure of this formula, a measured one (COD 9008860) in space group P6_3mc."]}, "run_times": {"this_property": ["Our DFT code, r²SCAN single point (2 atoms, 8×8×8 k-mesh): 4 s on 4 vCPUs (Intel Xeon).", "Our DFT code, HSE06 single point with band energies (2 atoms, 7×7×7 k-mesh, bands at 1 k-point): 4 s on 16 vCPUs (AMD EPYC).", "Our DFT code, r²SCAN single point with band energies (2 atoms, 10×10×10 k-mesh, bands at 4 k-points): 2 s on 4 vCPUs (AMD EPYC).", "Our DFT code, r²SCAN DFPT Γ-point phonons, permittivity and Born charges with their ground state (2 atoms, 8×8×8 k-mesh, further k-points of its own for the field's response): 5 s on 4 vCPUs (AMD EPYC).", "pydefect, finite-size charge corrections, 15 runs: 2 to 3 s each on 4 vCPUs, summing to 34 s.", "Its runs, timed or not, include those on the perfect crystal, and the semilocal search for the defect's structures."]}}